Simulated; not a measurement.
{"formula": "As2Se3", "space_group": "C2/m", "property": "electric field gradients and quadrupole couplings", "method": {"name": "r²SCAN+rVV10", "program": "dft", "known_error": "In our tests on 74 crystals, 83 quadrupole couplings of various elements lay typically 10% from the measured ones, and within 25% four times in five, though small ones can be far off."}, "notes": ["The gradients are for atoms at rest. Vzz is the tensor's principal value of largest size. A coupling is the size of eQVzz/h, for the isotope's tabulated quadrupole moment Q (Stone, IAEA, INDC(NDS)-0833, 2021). A site's number counts its element's sites in the structure's order.", "The remaining notes are on the crystal's structure and ground state.", "The measured crystal that matches it was made under high pressure, and may be only metastable at normal pressure.", "A real form can lie above another if it is made at high pressure or temperature. DFT can also misrank two forms, as r²SCAN puts rutile above anatase, and hcp Co above bcc."], "caution": "Some of these results are doubtful; see the notes after them.", "values": {"sites": {"As1": {"Vzz_1e21_V_per_m2": -14.4, "asymmetry": 0.0, "Vzz_axis": "at 40° to its shortest bond (to Se)", "isotope": "75As", "quadrupole_coupling_size_MHz": 108, "highest_NQR_line_MHz": 54.1}, "As2": {"Vzz_1e21_V_per_m2": 2.45, "asymmetry": 0.95, "Vzz_axis": "at 62° to its shortest bond (to Se)", "isotope": "75As", "quadrupole_coupling_size_MHz": 18.4, "highest_NQR_line_MHz": 10.5}, "Se1": {"Vzz_1e21_V_per_m2": 5.08, "asymmetry": 0.56}, "Se2": {"Vzz_1e21_V_per_m2": 23.4, "asymmetry": 0.5}, "Se3": {"Vzz_1e21_V_per_m2": -28.4, "asymmetry": 0.51}}}, "structure": {"cell": {"a": 13.679, "b": 3.734, "c": 9.502, "beta": 94.74}, "sites": [["As", "4i", 0.1154, 0, 0.4328], ["As", "4i", 0.2955, 0, 0.8623], ["Se", "4i", 0.1309, 0, 0.9661], ["Se", "4i", 0.2728, 0, 0.3346], ["Se", "4i", 0.4665, 0, 0.7111]], "relaxed_in": "r²SCAN+rVV10", "starting_structure": "a measured one from the Crystallography Open Database"}, "ground_state": {"method": "r²SCAN+rVV10", "program": "dft", "energy_above_hull_meV_per_atom": 14, "magnetic_order": "none"}, "notes_on_the_results": {"notes": ["By Löwdin's projections, As1's p orbital along the axis of Vzz holds 1.08 electrons, and the two across it 0.88 each on average; As2's p orbital along the axis of Vzz holds 0.88 electrons, and the two across it 0.91 each on average. These counts move charge from anions to cations, so they compare only between sites with like neighbours, and to about 0.03 electron. They can explain a change of tens of percent in a gradient, but no smaller one.", "Where the asymmetry is near 1, Vzz's sign and axis say little.", "The remaining notes are on the crystal's structure and ground state.", "The crystal lies 14 meV per atom above another structure of this formula, a measured one (COD 9011471) in space group P2_1/c, whose strongest bonds, judged by their lengths, form layers.", "At its size, the gap in r²SCAN+rVV10 is typically 20 to 40% too narrow, by our tests, and can be under half the real one."]}, "run_times": {"this_property": ["r²SCAN+rVV10 single point with electric field gradients (10 atoms, 160 k-points): 5 s on 16 vCPUs (AMD EPYC).", "r²SCAN+rVV10 single point (10 atoms, 160 k-points): 12 s on 16 vCPUs (Intel Xeon).", "Together these used 4.5 vCPU-minutes."]}}